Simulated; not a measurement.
{"formula": "LaYSc6", "space_group": "P-6m2", "property": "a calculation that gave no result", "of": {"calculation": "magnetocrystalline anisotropy", "settings": {"functional": "r2SCAN", "self-consistent": false}}, "method": {"name": "magnetocrystalline anisotropy, for the crystal as relaxed in r²SCAN", "program": "dft"}, "notes": ["The remaining notes are on the crystal's structure and ground state.", "r²SCAN can give a metal moments that are too large, or that the real one lacks, and can choose the wrong order."], "structure": {"cell": {"a": 6.839, "c": 5.438}, "sites": [["La", "1a", 0, 0, 0], ["Y", "1d", "1/3", "2/3", 0.5], ["Sc", "3j", 0.5047, 0.4953, 0], ["Sc", "3k", 0.8281, 0.1719, 0.5]], "relaxed_in": "r²SCAN", "starting_structure": "a calculated one from the Alexandria database"}, "ground_state": {"method": "r²SCAN", "program": "dft", "energy_above_hull_meV_per_atom": 53, "magnetic_order": "ferromagnetic"}, "notes_on_the_results": {"notes": ["The anisotropy is not settled, since the spins' response to spin–orbit coupling could not be solved."]}, "run_times": {"this_calculation": ["r²SCAN single point with force-theorem magnetic anisotropy, stopped by an error (8 atoms, 252 k-points, spin-polarised): 78 s on 16 vCPUs (Intel Xeon)."]}}